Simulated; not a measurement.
{"formula": "Ag2GaAlTe4", "space_group": "I-4", "property": "lattice thermal conductivity", "of": {"temperature_K": 600}, "method": {"name": "the phonons' Boltzmann equation with three-phonon, four-phonon and isotope scattering, and wave-like tunnelling between branches, on forces from r²SCAN+rVV10", "program": "The DFT code, phono3py 4.13 and FourPhonon 1.3, with our own scripts for the force constants", "known_error": "In our tests near 300 K, some in PBEsol, crystals that were too anharmonic for this method or had imaginary modes came out at 0.3 to 4 times the measured value."}, "notes": ["Ga and Al are ordered here on sites with like surroundings, over which a real sample may mix them at random. The conductivity is the ordered model's. Scattering by disorder is left out, so the disordered alloy's may be several times lower, above all where it mixes unlike masses.", "An element's sites are numbered in the order in which the structure lists them.", "Wavevectors q are in the reciprocal axes of the conventional cell.", "The values leave out spin–orbit coupling.", "The remaining notes are on the crystal's structure and ground state.", "r²SCAN+rVV10 puts Cu's and Ag's filled d levels too high, so such a compound's gap is typically 0.6 to 1.1 eV too narrow, and can close.", "With spin–orbit coupling a gap in r²SCAN+rVV10 is usually too narrow, so it needn't be nearer the real one than the gap without."], "caution": "Some of these results are doubtful; see the notes after them.", "values": {"conductivity_W_per_m_K": null}, "structure": {"cell": {"a": 6.339, "c": 12.021}, "sites": [["Ag", "2a", 0, 0, 0], ["Ag", "2c", 0, 0.5, 0.25], ["Ga", "2b", 0, 0, 0.5], ["Al", "2d", 0, 0.5, 0.75], ["Te", "8g", 0.2305, 0.25, 0.6254]], "relaxed_in": "r²SCAN+rVV10", "starting_structure": "a calculated one from the Open Quantum Materials Database"}, "ground_state": {"method": "r²SCAN+rVV10", "program": "dft", "energy_above_hull_meV_per_atom": 1, "magnetic_order": "none"}, "notes_on_the_results": {"notes": ["The conductivity isn't settled, since in displacements as large as thermal motion's at 600 K the cubic forces are 31.2% of the harmonic ones, and we trust force constants of the lattice at rest only up to 30%. Its phonons' widths are on average 7.3% of their frequencies. The fitted force constants give no imaginary phonon.", "The solution itself came to 0.71 W/(m K), as a mean over directions. That and the figures below may be far off, and count as no values. In our tests, crystals that were too anharmonic mostly came out at 0.4 to 0.9 times their measured conductivities, but CuI at 4 times. The force constants were fitted to the forces in 178 randomly displaced supercells, with Born charges found by perturbation theory with r²SCAN.", "By direction, the solution came to 0.72 W/(m K) in the plane of a and b, and 0.68 along c.", "The heat capacity is 1.36 MJ/(m³ K). In displacements as large as classical thermal motion's, the cubic forces are 31% of the harmonic ones. The strongest bonds set that figure, which says little of a loosely held atom. Over all the modes, most of which carry little heat, the phonons' widths are on average 7.3% of their frequencies, and would be 4.2% without four-phonon scattering. Four-phonon collisions make 38% of the scattering of those that carry the heat.", "Half of the heat is carried by phonons below 19 cm⁻¹, and nine tenths below 75, in a spectrum that reaches 317 and whose widest gap runs from 209 to 296. Half is carried by free paths of over 23 nm, in modes that hold 0.48% of the heat capacity. Half is carried by phonons that are faster than 1.6 km/s, and half by those that live longer than 15 ps. These medians follow whichever modes still carry the heat, so more scattering can raise them.", "By frequency, in steps of 10 cm⁻¹ from zero, the shares of the heat are 17, 34, 15, 9, 8, 3, 3, 3 and 3%, with 5% above 90. By branch, counted from the lowest at each wavevector, the first 6 carry 31, 25, 13, 4, 9 and 3%, and the other 18 together 15%.", "These are the 8 modes with the largest shares of the heat on this mesh of 1,210 wavevectors, each with its number of equivalent wavevectors, its frequency, speed and lifetime, and their joint share: branch 2 at q = (1/11, 0, 0), ×4, 9 cm⁻¹, 1.9 km/s, 87 ps, 5.3%; branch 1 at q = (1/11, 0, 0), ×4, 9 cm⁻¹, 1.8 km/s, 98 ps, 5.2%; branch 1 at q = (1/11, 0, 1/5), ×8, 9 cm⁻¹, 1.3 km/s, 85 ps, 4.5%; branch 3 at q = (0, 0, 1/5), ×2, 18 cm⁻¹, 3.1 km/s, 43 ps, 4.3%; branch 3 at q = (1/11, 0, 0), ×4, 16 cm⁻¹, 3.4 km/s, 23 ps, 4.3%; branch 2 at q = (1/11, 0, 1/5), ×8, 15 cm⁻¹, 1.9 km/s, 30 ps, 3.2%; branch 1 at q = (1/11, 1/11, 1/5), ×8, 12 cm⁻¹, 1.4 km/s, 54 ps, 2.7%; branch 1 at q = (1/11, 1/11, 0), ×4, 9 cm⁻¹, 1.4 km/s, 78 ps, 2.1%. The modes nearest Γ also stand for the longer waves that the mesh misses, so their shares, and those of the lowest frequencies, depend on the mesh. The four-phonon rates are sampled at random, so the lifetime and share of a mode that is scattered mostly that way can be far off.", "It would be 75% higher without four-phonon scattering, the same with one isotope of each element, and 1% lower by relaxation times, which treat every collision as resisting the flow. Tunnelling between modes gives 17% of it, or 0.12 W/(m K), which is left out of the shares of the heat above. Our own correction for the longest sound waves, which phono3py's mesh samples poorly, gives 13% of the conductivity. In grains of 100 nm, whose walls scatter every phonon, it is 0.54 W/(m K), or 76% as much. Of the heat in those grains, tunnelling aside, half is carried below 27 cm⁻¹ and nine tenths below 82, and the lowest three branches carry 58%. With the bulk crystal's tunnelling, the conductivity within such a grain is 0.56 W/(m K) along a, 0.56 along b and 0.51 along c. Tunnelling isn't calculated again for the mean values without four-phonon scattering, with one isotope of each element and in grains, but is held at 0.12 W/(m K).", "By the fitted force constants, the lowest optical mode at Γ is 28 cm⁻¹, moving the atoms mostly perpendicular to c, with 54% of its kinetic energy on Ag (28% on Ag2 and 26% on Ag1) and 43% on Te; and the lowest mode of the waves that double the cell, at the zone-boundary point q = (0, 0, 1), is 27 cm⁻¹, moving the atoms mostly perpendicular to c, with 57% of its kinetic energy on Ag (29% on Ag2 and 28% on Ag1) and 43% on Te. Under 40 cm⁻¹ the fit can be off by tens of cm⁻¹, and can hide a weak instability.", "At 600 K its phonons are strongly damped. Heat then also shifts their frequencies, which is left out, and can change the value by a third or more.", "A separate calculation of its harmonic spectrum, by frozen waves, found no imaginary mode at its own wavevectors."]}, "run_times": {"this_property": ["Drawing of randomly displaced supercells: 1 s on 4 vCPUs (AMD EPYC).", "r²SCAN+rVV10 single point, 162 runs: from 8 s (32 atoms, 9 k-points) to 32 s (40 atoms, 16 k-points) on 16 vCPUs, summing to 37 min.", "r²SCAN+rVV10 single point, 20 runs (24 atoms, 9 k-points): 18 to 26 s each on 4 vCPUs (AMD EPYC), summing to 7.5 min.", "r²SCAN DFPT permittivity and Born charges with their ground state (8 atoms, 5×5×5 k-mesh, 7×7×7 k-mesh for the density and further k-points of its own for the field's response): 50 s on 16 vCPUs (AMD EPYC).", "phono3py and FourPhonon, phonon Boltzmann transport with three-phonon scattering and randomly sampled four-phonon processes, after a fit of force constants to given forces (8 atoms, 1,210 three-phonon q-points): 3.1 min on 16 vCPUs (Intel Xeon).", "Together these used 11 vCPU-hours."]}}